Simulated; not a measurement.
{"formula": "Mg3(AsO4)2", "space_group": "P2_1/c", "property": "large polarons", "method": {"name": "r²SCAN, by Fröhlich's model and Feynman's solution of it, from the band masses, the Born charges and the vibrations at Γ", "program": "dft", "known_error": "In our tests on six simple semiconductors and halides, the electrons' coupling lay within 20% of the value that follows from measurements in five (listed by Devreese, arXiv:cond-mat/0004497) and was half of it in CuCl (whose measured phonon we took from memory), and holes, edges of d or f bands and compounds of Pb, Bi or Po weren't tested."}, "notes": ["Spin–orbit coupling is left out. Where an edge is made of the levels of As, other than s levels, it can change that carrier's mass severalfold, and the other values change with the mass.", "Masses are in electron masses, at the polar phonons' energy from each band edge, and α is the Fröhlich coupling. The model leaves out short-range forces, which can trap a carrier whatever its α.", "Here k is in the reciprocal vectors of the cell that is given.", "The remaining notes are on the crystal's structure and ground state.", "The gap in r²SCAN is typically 20 to 30% too narrow, by our tests."], "caution": "The crystal's structure or ground state is in some doubt; see the notes after the results.", "values": {"electron_frohlich_coupling": 1.93, "electron_polaron_binding_meV": 145, "electron_polaron_mass_m_e": 0.68, "hole_frohlich_coupling": null, "hole_polaron_binding_meV": null, "hole_polaron_mass_m_e": null, "mean_longitudinal_polar_phonon_meV": 73}, "structure": {"cell": {"a": 5.313, "b": 8.326, "c": 9.012, "beta": 120.39}, "sites": [["Mg", "2a", 0, 0, 0], ["Mg", "4e", 0.0028, 0.1428, 0.6033], ["As", "4e", 0.349, 0.6961, 0.3054], ["O", "4e", 0.1727, 0.6244, 0.7413], ["O", "4e", 0.2014, 0.5654, 0.1403], ["O", "4e", 0.2652, 0.6474, 0.4573], ["O", "4e", 0.2899, 0.199, 0.115]], "relaxed_in": "r²SCAN", "starting_structure": "a calculated one from the Materials Project"}, "ground_state": {"method": "r²SCAN", "program": "dft", "energy_above_hull_meV_per_atom": 7, "magnetic_order": "none"}, "notes_on_the_results": {"notes": ["ε∞ is 2.62 and ε₀ is 5.60, and 1/ε∞ − 1/ε₀, as a mean over directions, is 0.203. The longitudinal polar modes that screen most lie between 41 and 116 meV.", "Electrons, at Γ: the conductivity mass is 0.47, and α uses ⟨√m⟩² = 0.46. Summed over the polar modes, α is 1.93, and with a mean phonon of 73 meV the length √(ħ/2mω) is 10.6 Å. The polaron is bound by 145 meV, and its mass is 0.68.", "Holes, at a point near k = (0.02, 0.21, 0.37): by our interpolation, one of their bands is flat, or curves the other way, in some direction, so no mass is given, and the model isn't applied.", "Each band within 0.12 eV of an edge is calculated out to 0.4 Å⁻¹ from it, and interpolated smoothly between the calculated directions. The conductivity mass is from the carriers' mean squared speed in those bands, by Boltzmann's weights. Their kT is set to two fifths of the phonons' energy, so that a parabolic band's current would be carried at that energy.", "For the coupling and the range of masses, a band is taken as a parabola in each direction, which understates α and the polaron's mass where it flattens further out. Where it doesn't reach the phonons' energy, the parabola is fitted where it comes nearest to that, and is rough. In the coupling, a split-off band counts by its Boltzmann factor at 300 K, or is left out if it's over 0.04 eV away and flat in some direction. A polaron's mass is the conductivity mass times the factor that Feynman's whole solution gives for the ellipsoid that best fits its band.", "The remaining notes are on the crystal's structure and ground state.", "The crystal lies 7 meV per atom above another structure of this formula, one from the Materials Project in space group I-4."]}, "run_times": {"this_property": ["r²SCAN DFPT Γ-point phonons, permittivity and Born charges with their ground state (26 atoms, 36 k-points, further k-points of its own for the field's response): 2.1 min on 16 vCPUs (Intel Xeon).", "r²SCAN single point with band energies, 2 runs (26 atoms, 36 k-points): 19 s (bands at 105 k-points) and 23 s (bands at 393 k-points) on 16 vCPUs.", "r²SCAN single point with band energies (26 atoms, 36 k-points, bands at 1 k-point): 16 s on 4 vCPUs (Intel Xeon).", "r²SCAN single point with band energies (26 atoms, 36 k-points, bands at 393 k-points): 1.7 min on 16 vCPUs (Intel Xeon).", "Together these used 72 vCPU-minutes."]}}